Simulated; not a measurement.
{"formula": "La3Ni2Si7", "space_group": "Cmmm", "property": "optical response and colour of a metal", "method": {"name": "r²SCAN", "program": "dft", "known_error": "In our tests on 21 metals, its reflectance near 633 nm missed the measured one by 4 percentage points in the median, but by 19 to 28 in copper, TiN and AuAl₂, and in an earlier test by 38 in VN."}, "notes": ["The spectrum is that of independent particles, without local fields or spin–orbit coupling. The free electrons' damping isn't calculated, but taken as 0.1 eV. The transitions between bands are smeared by 0.1 eV, and their lifetimes, which would smooth peaks and dips, are left out.", "A reflectance is a flat surface's at normal incidence, and the colour is that of its mirror reflection in daylight. They and ε are means over polarisations. The film is free-standing and has that mean ε, and the sunlight is AM1.5G. The sphere is far smaller than the wavelength, and a value for a range is a mean over photon energy.", "r²SCAN misplaces the f levels of La, so the transitions from or to them are unreliable.", "The lowest plasmon is taken as the first energy at which ε₁ rises through zero with an ε₂ under 2, or under 5 if that zero is sharp. The strongest peak of energy loss can lie far higher. Over 8 eV ε₁ often grazes zero, so the plasmon can be many eV wide, and another zero could have counted. Its energy hasn't been tested against measurement."], "structure": {"cell": {"a": 4.143, "b": 25.372, "c": 4.251}, "sites": [["La", "2a", 0, 0, 0], ["La", "4j", 0, 0.3166, 0.5], ["Ni", "4i", 0, 0.1281, 0], ["Si", "2c", 0.5, 0, 0.5], ["Si", "4i", 0, 0.2225, 0], ["Si", "4i", 0, 0.4112, 0], ["Si", "4j", 0, 0.0885, 0.5]], "relaxed_in": "r²SCAN", "starting_structure": "a calculated one from the Open Quantum Materials Database"}, "values": {"unscreened_plasma_energy_of_free_electrons_eV": 3.51, "least_unscreened_plasma_energy_over_polarisations_eV": 2.17, "polarisation_of_plasmon_and_onset": "along a", "lowest_plasmon_eV": 15.34, "interband_onset_eV": null, "reflectance_percent": {"450 nm": 53, "550 nm": 57, "633 nm": 59, "650 nm": 60}, "permittivity_at_633_nm": {"ε1": -2.4, "ε2": 24}, "interband_ε2": {"0.5 eV": 59, "0.75 eV": 40, "1 eV": 34, "1.25 eV": 35, "1.5 eV": 32, "2 eV": 23, "3 eV": 16, "5 eV": 9.0}, "plasmonic_quality_−ε1/ε2_at_633_nm": 0.1, "colour_CIELAB": {"L*": 80, "a*": 1, "b*": 3, "C*": 3}, "sunlight_absorbed_by_an_opaque_piece_percent": 40, "daylight_through_a_10_nm_film_percent": 21, "width_of_hyperbolic_range_eV": 0.0, "absorption_of_a_small_sphere_in_water_um2_per_um3": {"400 to 700 nm": 14, "700 to 1350 nm": 4.2}, "mean_interband_ε2_from_800_to_2500_nm": 38}, "ground_state": {"method": "r²SCAN", "program": "dft", "energy_above_hull_meV_per_atom": 136, "magnetic_order": "none"}, "notes_on_the_results": {"notes": ["The free electrons' plasma energy is 3.51 eV (4.4 along a, 2.2 along b and 3.6 along c). The plasmon is given for light polarised along a, where the crystal conducts best. That polarisation's ε₁ first rises through zero at 1.39 eV, but with an ε₂ of 29 that is too damped to count as a plasmon. The lowest zero that is sharp, or has little loss, is the plasmon at 15.34 eV.", "For light polarised along a, the ε₂ of the transitions between bands is already over 1 at 0.3 eV, the lowest energy that is looked at, so no onset is given. A clear window, in which it stays under 1 just above the plasmon, is looked for only where the plasmon lies under 5 eV.", "At 633 nm, by axis, ε is −4.0 + 22i along a, 2.8 + 28i along b and −6.0 + 22i along c. Depending on the polarisation, it reflects 59% along a, 58% along b and 61% along c, a contrast of 3 points.", "The absorption of a small sphere of it in water has no strong, clear peak between 0.5 and 5 eV, but rises to 59 μm² per μm³ by 5 eV. The sphere's plasmon needs ε₁ near −3.5 and a small ε₂.", "From 1.49 eV to 3.10 eV, ε₁ is negative for one polarisation and positive for another, and that is the widest of several such stretches. But to count as hyperbolic it has to be larger in size than ε₂ in both, and no such range is 0.05 eV wide. Within that stretch it comes nearest at 2.76 eV, where ε is 3.2 + 17i along a, −6.9 + 18i along b and −1.9 + 14i along c."]}, "run_times": {"this_property": ["r²SCAN single point with independent-particle optics (12 atoms, 384 k-points, 192-point k-mesh for the optics, 161 bands, k·p interpolation between the k-points): 3.4 min on 4 vCPUs (Intel Xeon)."]}}